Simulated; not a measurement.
{"formula": "AsO2", "space_group": "Pnma", "property": "dielectric response", "method": {"name": "r²SCAN perturbation theory for the field, and r²SCAN+rVV10 finite displacements for the vibrations, at 0 K", "program": "our DFT code", "known_error": "In our tests against measurements, in r²SCAN, electronic permittivities of main-group and closed-shell compounds were typically 4% too high (65 crystals), and static ones under 20 were 4% off (85, mostly measured at room temperature)."}, "notes": ["The indices and the reflectance, at normal incidence, hold well below the gap and above the vibrations, and the polarisability is by Clausius and Mossotti's relation. A single permittivity is a mean over directions, and the single index and the reflectance follow from the mean electronic permittivity. The principal indices are listed lowest first, and the birefringence is their spread.", "Tensors have x along a and y in the plane of a and b, and a Born tensor is that of the atom at its site's listed position, with a row for each direction of the field. An element's sites are numbered in the structure's order.", "The listed frequencies are harmonic, at Γ and transverse, with each degenerate set given once. Stability away from Γ wasn't calculated.", "The remaining notes are on the crystal's structure and ground state.", "The gap in r²SCAN+rVV10 is typically 20 to 30% too narrow, by our tests."], "caution": "The crystal's structure or ground state is in some doubt; see the notes after the results.", "structure": {"cell": {"a": 8.458, "b": 5.242, "c": 7.251}, "sites": [["As", "4c", 0.0722, 0.25, 0.1731], ["As", "4c", 0.2665, 0.25, 0.8044], ["O", "4c", 0.2495, 0.25, 0.0555], ["O", "4c", 0.4069, 0.25, 0.4434], ["O", "8d", 0.0846, 0.5045, 0.321]], "relaxed_in": "r²SCAN+rVV10", "starting_structure": "a measured one from the Crystallography Open Database"}, "values": {"static_permittivity": 9.57, "electronic_permittivity": 3.51, "ionic_permittivity": 6.06, "refractive_index": 1.87, "principal_refractive_indices": [1.825, 1.857, 1.937], "birefringence": 0.111, "reflectance_below_the_gap": 0.092, "electronic_polarisability_Å3_per_formula_unit": 4.37, "static_permittivity_tensor": [[5.64, 0, 0], [0, 14.3, 0], [0, 0, 8.73]], "electronic_permittivity_tensor": [[3.33, 0, 0], [0, 3.75, 0], [0, 0, 3.45]], "born_charges_e": [{"site": "As1", "mean": 3.98, "tensor": [[3.6, 0, 0.69], [0, 4.67, 0], [-0.79, 0, 3.65]]}, {"site": "As2", "mean": 3.15, "tensor": [[2.68, 0, -0.89], [0, 3.65, 0], [-1.04, 0, 3.13]]}, {"site": "O1", "mean": -1.86, "tensor": [[-1.5, 0, 1.01], [0, -1.05, 0], [0.88, 0, -3.04]]}, {"site": "O2", "mean": -1.58, "tensor": [[-1.72, 0, 0.43], [0, -1.58, 0], [0.14, 0, -1.44]]}, {"site": "O3", "mean": -1.84, "tensor": [[-1.53, -0.72, -0.24], [-1.2, -2.85, -0.55], [-0.41, -0.81, -1.15]]}], "infrared_active_frequencies_cm-1": [105, 110, 134, 148, 159, 194, 213, 218, 223, 271, 303, 314, 332, 340, 492, 508, 521, 595, 605, 734, 736, 810, 898, 902, 925, 959], "permittivity_that_each_adds": [0.42, 1.39, 0.15, 0.04, 0.01, 0.0, 0.68, 0.6, 0.43, 0.19, 0.11, 0.45, 0.16, 0.0, 0.04, 0.12, 0.19, 0.02, 0.09, 0.3, 0.46, 0.13, 0.02, 0.0, 0.04, 0.01], "other_optical_frequencies_cm-1": [48, 67, 67, 71, 102, 111, 115, 122, 130, 148, 149, 179, 182, 201, 204, 208, 236, 244, 266, 269, 280, 298, 306, 333, 341, 354, 358, 492, 501, 513, 513, 526, 578, 638, 736, 738, 739, 741, 824, 895, 900, 920, 927], "highest_polar_longitudinal_frequency_cm-1": 967}, "ground_state": {"method": "r²SCAN+rVV10", "program": "our DFT code", "energy_above_hull_meV_per_atom": 0, "magnetic_order": "none"}, "notes_on_the_results": {"notes": ["Light that passes straight through the layers has indices of 1.857 and 1.937, which differ by 0.080.", "For a field straight across the layers the static permittivity is 5.64. Of the 6.06 that the ions add to the mean permittivity, 1.39 comes from the vibration at 110 cm⁻¹ (kinetic energy 91% O), 0.68 from that at 213 cm⁻¹ (64% O and 36% As) and 0.60 from that at 218 cm⁻¹ (74% As and 26% O). The lowest vibration that adds 0.1 or more is at 105 cm⁻¹ (57% O and 43% As), and adds 0.42. The polar vibrations' mean frequency, weighted by what each adds and taken over inverse squares, is 169 cm⁻¹.", "The lowest optical vibration's kinetic energy is 80% As and 20% O, and the highest one's 78% O and 22% As.", "The structure's symmetry forbids piezoelectricity.", "The remaining notes are on the crystal's structure and ground state.", "Only estimates put some other structures of this formula higher, so one may still be lower. They rest partly on a stored DFT result in ABINIT's r²SCAN, shifted by a fit to the scale of our DFT code's r²SCAN+rVV10, and partly on structures that a learned potential relaxed, and DFT didn't."]}, "run_times": {"this_property": ["Our DFT code, r²SCAN+rVV10 finite-difference Γ-point phonons with their ground state (24 atoms, 36 k-points): 98 s on 16 vCPUs (AMD EPYC).", "Our DFT code, r²SCAN DFPT permittivity and Born charges with their ground state (24 atoms, 36 k-points, further k-points of its own for the field's response): 20 s on 16 vCPUs (AMD EPYC).", "Together these used 31 vCPU-minutes."]}}